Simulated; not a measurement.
{"formula": "CdRuCl6", "space_group": "C2/m", "property": "magnetic ground state among collinear orders", "method": {"name": "r²SCAN+rVV10", "program": "dft", "known_error": "On insulators without a U in our tests, it told rightly whether a magnet has a net moment or is an antiferromagnet in 124 of 135, missed measured ordered moments by 0.4 μB on average, and gave an order to 9 of 22 that really have none. Its competing phases and elements may have used any of our builds. Put on one zero, their energies agreed within 0.13 meV per atom in nine of ten, but about one magnetic run in fifty ended in another state."}, "notes": ["The moments are spins alone, and a site's is that within a sphere whose radius is about 0.4 of its atom's shortest bond. That holds only a third to three quarters of a 4d or 5d ion's spin.", "A label such as Cl1 counts that element's sites, in the structure's order.", "Without a U, the gap in r²SCAN+rVV10 of a compound with moments on an open d shell can be several times too narrow."], "caution": "Some of these results are doubtful; see the notes after them.", "values": {"magnetic_order": "antiferromagnetic", "kind_of_order_is_decided_in_this_method": true, "net_moment_μB_per_formula_unit": 0.0, "site_moments_μB": {"Ru": [1.32, -1.32], "Cl1": [0.05, -0.05], "Cl2": [0.04, -0.04]}, "list_of_orders": [{"order": "the ground state's order (spins opposed in all of the Ru–Ru pairs at 6.17 Å and all at 6.49 Å)", "energy_meV_per_magnetic_atom": -4.1}, {"order": "spins opposed in half of the Ru–Ru pairs at 6.17 Å and all at 6.49 Å", "energy_meV_per_magnetic_atom": -3.4}, {"order": "spins opposed in none of the Ru–Ru pairs at 6.17 Å and all at 6.49 Å", "energy_meV_per_magnetic_atom": -2.7}, {"order": "spins opposed in all of the Ru–Ru pairs at 6.17 Å and none at 6.49 Å", "energy_meV_per_magnetic_atom": -1.3}, {"order": "parallel spins", "energy_meV_per_magnetic_atom": 0}]}, "structure": {"cell": {"a": 7.545, "b": 9.776, "c": 6.49, "beta": 109.89}, "sites": [["Cd", "2a", 0, 0, 0], ["Ru", "2c", 0, 0, 0.5], ["Cl", "4i", 0.2644, 0, 0.3921], ["Cl", "8j", 0.132, 0.1668, 0.7671]], "relaxed_in": "r²SCAN+rVV10", "starting_structure": "a calculated one from the Alexandria database"}, "ground_state": {"method": "r²SCAN+rVV10", "program": "dft", "energy_above_hull_meV_per_atom": 75}, "notes_on_the_results": {"notes": ["By their coarse meshes of k-points, the list's energies can be several meV off.", "Spins are opposed in all of the Ru–Ru pairs at 6.17 Å and in all at 6.49 Å. With its spins parallel, the net moment is 2.00 μB per formula unit, which counts the spin outside the spheres too.", "This is the lowest state found from 11 collinear starts. The list's distances and energies, per Ru, are from rougher runs with fewer k-points, on the structure relaxed from parallel spins. With the two compared states relaxed and with the full k-points, this state lies 4.1 meV per Ru below parallel spins. The list leaves out further states, from −0.8 up.", "The ground state leaves out spin–orbit coupling, which is strong on Ru, and can change or remove the moments, and with them the order and any gap."]}}